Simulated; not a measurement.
{"formula": "Ba5Sb3O", "space_group": "I4/mcm", "property": "refractive index and optical absorption", "method": {"name": "r²SCAN+rVV10 by independent particles, moved to HSE06's gap, without excitons, local fields, phonons or spin–orbit coupling", "program": "dft", "known_error": "We have no test on magnets, and in our tests on 54 other crystals with direct gaps over 1.2 eV, it missed the refractive index measured below the gap by 3% on average."}, "notes": ["In a magnet one shift for all transitions is crude, and those within an ion's own shell, which colour many such crystals, are missing. If p, d or f levels of Sb form a band edge, spin–orbit coupling mixes them, which can brighten a weak or forbidden transition, though not one that parity forbids.", "The onsets share the error of HSE06's gap. We have no test on such magnets, and in our tests on 44 magnetic insulators of 3d metals HSE06 missed the measured gap by 0.7 eV on average.", "The remaining notes are on the crystal's structure and ground state.", "r²SCAN+rVV10 can choose the wrong magnetic order, or give one to a crystal that really has none."], "caution": "Some of these results are doubtful; see the notes after them.", "structure": {"cell": {"a": 9.148, "c": 15.835}, "sites": [["Ba", "4c", 0, 0, 0], ["Ba", "16l", 0.1528, 0.6528, 0.1529], ["Sb", "4a", 0, 0, 0.25], ["Sb", "8h", 0.3648, 0.8648, 0], ["O", "4b", 0, 0.5, 0.25]], "relaxed_in": "r²SCAN+rVV10", "starting_structure": "a calculated one from the Open Quantum Materials Database"}, "values": {"refractive_index_at_long_wavelengths": 3.17, "electronic_permittivity": 10.1, "refractive_index_at_589_nm": 3.66, "refractive_index_at_589_nm_by_polarisation": {"across c": 3.75, "along c": 3.56}, "birefringence_at_long_wavelengths": 0.484, "birefringence_at_589_nm": 0.228, "abbe_number": null, "onset_of_direct_absorption_at_1_per_μm_eV": 0.74, "onset_above_band_gap_eV": 0.19, "onset_of_direct_absorption_at_10_per_μm_eV": 0.81, "direct_absorption_at_589_nm_per_μm": 16, "efficiency_of_an_ideal_solar_cell_0.5_μm_thick_by_direct_absorption_percent": 12.5}, "ground_state": {"method": "r²SCAN+rVV10", "program": "dft", "energy_above_hull_meV_per_atom": 15, "magnetic_order": "antiferromagnetic"}, "notes_on_the_results": {"notes": ["Every transition is moved up by 0.15 eV, which makes the least direct gap 0.57 eV, as in HSE06. That is also its band gap, to within 0.02 eV.", "The transition across r²SCAN+rVV10's least direct gap is weak: its Kane energy 2|p|²/m is 0.06 eV, as a mean over polarisations (0.09 across c and 0.00 along c). The first transition at that point whose mean Kane energy is 1 eV or more lies 1.43 eV higher.", "The polarisations' onsets lie close together: their spread, from where one reaches 1 per μm to where all do, is 0.06 eV.", "Up to 8 eV, the mean ε₂, smoothed by 0.1 eV, has peaks of 5.9 at 0.8 eV, 4.4 at 1.7 eV, 12 at 2.7 eV and 7.7 at 4.8 eV.", "Light of 589 nm lies above the direct gap, so the index there is the real part of a complex one, which we haven't tested and which can change fast with the wavelength. The mean index rises by 0.5659 from 656 to 486 nm, for an Abbe number of 4.7, which doesn't count, since the crystal absorbs at or near those wavelengths.", "Sunlight (AM1.5G) offers 64.9 mA/cm² above the band gap of 0.55 eV, of which a film 500 nm thick on a mirror, with no reflection at its front, absorbs 48.8. With only the radiative loss of a perfect absorber with that gap, a film's efficiency would be 12.5%.", "The order of its spins splits polarisations that the given structure makes alike, so the spread of the onsets is unsure, and the birefringence may owe something to that order.", "The remaining notes are on the crystal's structure and ground state.", "The ground state's band edges weren't searched for again with spin–orbit coupling, so its gap with that may be too wide.", "In r²SCAN+rVV10, a gap as narrow as this crystal's is often half the real one, or less."]}, "run_times": {"this_property": ["HSE06 single point with band energies (36 atoms, 4 k-points, bands at 6 k-points, spin-polarised): 1.7 min on 32 vCPUs (AMD EPYC).", "r²SCAN+rVV10 single point with independent-particle optics (36 atoms, 64 k-points, 525 bands, k·p interpolation between the k-points, spin-polarised): 7.3 min on 16 vCPUs (AMD EPYC).", "r²SCAN+rVV10 single point with independent-particle optics (36 atoms, 64 k-points, 1 k-point for the optics, 148 empty bands, spin-polarised): 3.9 min on 16 vCPUs (AMD EPYC).", "Together these used 3.9 vCPU-hours."]}}